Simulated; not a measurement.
{"formula": "Ba6Au2Zn", "space_group": "Fmmm", "property": "plasma frequency and Fermi velocity", "method": {"name": "r²SCAN+rVV10", "program": "The DFT code and BoltzTraP2 26.3.1", "known_error": "In our tests on 28 metals, its plasma frequencies missed the measured ones by 13% in the median and were mostly too high, most of all in the magnets Fe and FeSn, at 1.7 and 2.6 times the measured."}, "notes": ["BoltzTraP2 interpolated the bands from 259 irreducible k-points. The sums over the Fermi surface are at 300 K, without spin–orbit coupling. The plasma frequency is Drude's, unscreened. All electrons are taken to have one mean free path λ, which isn't calculated. Correlations that make electrons heavier are left out."], "values": {"plasma_frequency_eV": 3.18, "rms_fermi_velocity_1e5_m_per_s": 4.22, "resistivity_times_mean_free_path_1e-16_ohm_m2": 21.7, "lowest_plasma_frequency_eV": 3.0, "highest_plasma_frequency_eV": 3.49, "resistivity_times_mean_free_path_along_best_axis_1e-16_ohm_m2": 17.4, "resistivity_times_mean_free_path_along_worst_axis_1e-16_ohm_m2": 25.2}, "structure": {"cell": {"a": 5.713, "b": 15.089, "c": 17.162}, "sites": [["Ba", "8h", 0, 0.3738, 0], ["Ba", "16m", 0, 0.1229, 0.1693], ["Au", "8i", 0, 0, 0.3382], ["Zn", "4a", 0, 0, 0]], "relaxed_in": "r²SCAN+rVV10", "starting_structure": "a calculated one from the Alexandria database"}, "ground_state": {"method": "r²SCAN+rVV10", "program": "dft", "energy_above_hull_meV_per_atom": 0, "magnetic_order": "none"}, "notes_on_the_results": {"notes": ["The plasma frequency is 3.49 eV along a, 3.01 along b and 3.00 along c, with a root mean square of 3.18. On their own k-mesh, these sums have 0.89 states per eV and atom at the Fermi level.", "The resistivity times λ is 17.4 × 10⁻¹⁶ Ω m² along a, 24.2 along c and 25.2 along b, with a harmonic mean of 21.7."]}, "run_times": {"this_property": ["r²SCAN+rVV10 single point with band energies, 5 runs (9 atoms, 160 k-points): from 12 s (bands at 44 k-points) to 25 s (bands at 320 k-points) on 16 vCPUs (AMD EPYC), summing to 90 s.", "BoltzTraP2, band interpolation and Boltzmann transport, 3 runs (9 atoms, 8 bands): from 3 s (44 irreducible k-points) to 4 s (259 irreducible k-points) on 4 vCPUs (AMD EPYC), summing to 10 s.", "Together these used 25 vCPU-minutes."]}}